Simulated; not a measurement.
{"series": "Pairs of H in oxygen vacancies in amorphous In–Ga–Zn oxides with In:Ga = 1:3", "what_changes": "Zn's share of the cations, and the rate of cooling where the members' names differ in it", "about": "These values are gathered from the members' own records, and the series may have further members that aren't given here. A pair of members is compared in the methods that have both. The methods disagree on it if two put it in opposite orders, each by more than any stated margin, and it's otherwise too close to tell if one is within that margin. Signs are counted likewise. A percentage is null where the mean size is within the margin. Agreement between methods doesn't show that they're right.", "quantities": [{"quantity": "the share of sites that aren't at charge +2 with the Fermi level at the conduction edge, before any hop, in %", "methods_and_checks": ["Plane-wave PAW DFT, in periodic amorphous cells of about 72 metal atoms that a learned potential quenched and r²SCAN relaxed. r²SCAN found the structures, and the hybrids are single points there. DD-PBE0 has 1/ε∞ of exact exchange, and HISS is a double range-separated hybrid. \"HSE06, relaxed\" is no single point, but has each structure converged again in HSE06. At each charge DFT relaxed starting structures about the site, and for a full shell that stayed there a learned potential proposed more. The lowest form at the site was taken, which needn't be the lowest in the cell. Where hops were searched, it then settled, step by step, into any lower minimum that it reaches with its electrons kept, either over less than 0.2 eV or, if that minimum is no hop away, by a way no higher than its lowest hop. Values are for the settled form unless they say otherwise. At charge 0 only forms with both H on metals were searched, and others may lie lower. At +2, which was searched less widely, the pair is H₂, or one H on metal with a hydroxyl near it. A formation energy has the Fermi level at the conduction edge, counts O from ½O₂ and H from ½H₂ at rest, and has Kumagai and Oba's correction for a charge's images. A level (q/q′) is the Fermi level at which those charges tie. Levels are counted from the same method's conduction edge in the perfect cell, with its atoms at rest, so a negative one is in the gap and a positive one in the band. A site that traps nothing in r²SCAN counts as a donor in the hybrids too, in which no search was made. From each method's conduction edge, 29 levels lay on average 0.57 eV higher in r²SCAN than in the RPA with G₀W₀'s edge, and 0.40 higher in HSE06 (19 and 14% of G₀W₀'s gap). DD-PBE0's and HISS's differed from the RPA's by 2 and 5% of it (root mean squares), though their gaps are 17% wider. In a larger sample r²SCAN's offset from the RPA was about 60% greater in Ga₂O₃ than in In-rich films, and HSE06's 35% (from seven and eight levels), so both probably understate a fall in levels with Ga. Shallow forms may ionise in a larger cell, and are commonest in films with little Ga. We found no measured thermodynamic level or formation energy of this defect in an amorphous film, so those and their trends with composition are unchecked. HSE06's gap of amorphous InGaZnO₄ is 21% under measured ones, and DD-PBE0's and HISS's are 8 to 9% over."], "members": [{"member": "In:Ga:Zn = 1:3:2, cooled at 10 K/ps", "note": "Of 8 sites.", "r²SCAN": 0.0, "HSE06": 0.0, "DD-PBE0": 62.0, "HISS": 50.0}, {"member": "In:Ga:Zn = 1:3:6, cooled at 10 K/ps", "note": "Of 8 sites.", "r²SCAN": 0.0, "HSE06": 12.0, "DD-PBE0": 88.0, "HISS": 88.0}], "agreement": {"margin": 25.0, "all methods": {"on_each_member's_sign": {"agree": 0, "disagree": 0, "too_close_to_tell": 2}, "on_each_pair's_order": {"agree": 0, "disagree": 0, "too_close_to_tell": 1}}, "HSE06 against r²SCAN": {"on_each_member's_sign": {"agree": 0, "disagree": 0, "too_close_to_tell": 2}, "on_each_pair's_order": {"agree": 0, "disagree": 0, "too_close_to_tell": 1}, "mean_difference": 6.0, "mean_absolute_difference_as_percent_of_the_mean_size": null, "mean_absolute_difference_in_changes_between_members_as_percent_of_their_mean_size": null}, "DD-PBE0 against r²SCAN": {"on_each_member's_sign": {"agree": 0, "disagree": 0, "too_close_to_tell": 2}, "on_each_pair's_order": {"agree": 0, "disagree": 0, "too_close_to_tell": 1}, "mean_difference": 75.0, "mean_absolute_difference_as_percent_of_the_mean_size": null, "mean_absolute_difference_in_changes_between_members_as_percent_of_their_mean_size": null}, "HISS against r²SCAN": {"on_each_member's_sign": {"agree": 0, "disagree": 0, "too_close_to_tell": 2}, "on_each_pair's_order": {"agree": 0, "disagree": 0, "too_close_to_tell": 1}, "mean_difference": 69.0, "mean_absolute_difference_as_percent_of_the_mean_size": null, "mean_absolute_difference_in_changes_between_members_as_percent_of_their_mean_size": null}}}, {"quantity": "the mean over sites of the level (+2/0) from the conduction edge, in eV", "methods_and_checks": ["Plane-wave PAW DFT, in periodic amorphous cells of about 72 metal atoms that a learned potential quenched and r²SCAN relaxed. r²SCAN found the structures, and the hybrids are single points there. DD-PBE0 has 1/ε∞ of exact exchange, and HISS is a double range-separated hybrid. \"HSE06, relaxed\" is no single point, but has each structure converged again in HSE06. At each charge DFT relaxed starting structures about the site, and for a full shell that stayed there a learned potential proposed more. The lowest form at the site was taken, which needn't be the lowest in the cell. Where hops were searched, it then settled, step by step, into any lower minimum that it reaches with its electrons kept, either over less than 0.2 eV or, if that minimum is no hop away, by a way no higher than its lowest hop. Values are for the settled form unless they say otherwise. At charge 0 only forms with both H on metals were searched, and others may lie lower. At +2, which was searched less widely, the pair is H₂, or one H on metal with a hydroxyl near it. A formation energy has the Fermi level at the conduction edge, counts O from ½O₂ and H from ½H₂ at rest, and has Kumagai and Oba's correction for a charge's images. A level (q/q′) is the Fermi level at which those charges tie. Levels are counted from the same method's conduction edge in the perfect cell, with its atoms at rest, so a negative one is in the gap and a positive one in the band. A site that has no such form, as one that traps nothing, has no value. Two sites of a cell that give the same values, as where they lead to one form, count once. The methods share their sites, so they can agree on a difference that is only the sites' scatter, and the margin is only about one standard error of a difference. From each method's conduction edge, 29 levels lay on average 0.57 eV higher in r²SCAN than in the RPA with G₀W₀'s edge, and 0.40 higher in HSE06 (19 and 14% of G₀W₀'s gap). DD-PBE0's and HISS's differed from the RPA's by 2 and 5% of it (root mean squares), though their gaps are 17% wider. In a larger sample r²SCAN's offset from the RPA was about 60% greater in Ga₂O₃ than in In-rich films, and HSE06's 35% (from seven and eight levels), so both probably understate a fall in levels with Ga. Shallow forms may ionise in a larger cell, and are commonest in films with little Ga. We found no measured thermodynamic level or formation energy of this defect in an amorphous film, so those and their trends with composition are unchecked. HSE06's gap of amorphous InGaZnO₄ is 21% under measured ones, and DD-PBE0's and HISS's are 8 to 9% over."], "members": [{"member": "In:Ga:Zn = 1:3:2, cooled at 10 K/ps", "note": "Over 7 of 8 sites, with a standard error of about 0.09.", "r²SCAN": 0.57, "HSE06": 0.36, "DD-PBE0": -0.11, "HISS": 0.0, "HSE06, relaxed": 0.32}, {"member": "In:Ga:Zn = 1:3:6, cooled at 10 K/ps", "note": "Over 7 of 8 sites, with a standard error of about 0.06.", "r²SCAN": 0.48, "HSE06": 0.25, "DD-PBE0": -0.2, "HISS": -0.13, "HSE06, relaxed": 0.23}], "agreement": {"margin": 0.12, "all methods": {"on_each_member's_sign": {"agree": 0, "disagree": 1, "too_close_to_tell": 1}, "on_each_pair's_order": {"agree": 0, "disagree": 0, "too_close_to_tell": 1}}, "HSE06 against r²SCAN": {"on_each_member's_sign": {"agree": 2, "disagree": 0}, "on_each_pair's_order": {"agree": 0, "disagree": 0, "too_close_to_tell": 1}, "mean_difference": -0.22, "mean_absolute_difference_as_percent_of_the_mean_size": 41.9, "mean_absolute_difference_in_changes_between_members_as_percent_of_their_mean_size": null}, "DD-PBE0 against r²SCAN": {"on_each_member's_sign": {"agree": 0, "disagree": 1, "too_close_to_tell": 1}, "on_each_pair's_order": {"agree": 0, "disagree": 0, "too_close_to_tell": 1}, "mean_difference": -0.68, "mean_absolute_difference_as_percent_of_the_mean_size": 129.5, "mean_absolute_difference_in_changes_between_members_as_percent_of_their_mean_size": null}, "HISS against r²SCAN": {"on_each_member's_sign": {"agree": 0, "disagree": 1, "too_close_to_tell": 1}, "on_each_pair's_order": {"agree": 0, "disagree": 0, "too_close_to_tell": 1}, "mean_difference": -0.59, "mean_absolute_difference_as_percent_of_the_mean_size": 112.4, "mean_absolute_difference_in_changes_between_members_as_percent_of_their_mean_size": null}, "HSE06, relaxed against r²SCAN": {"on_each_member's_sign": {"agree": 2, "disagree": 0}, "on_each_pair's_order": {"agree": 0, "disagree": 0, "too_close_to_tell": 1}, "mean_difference": -0.25, "mean_absolute_difference_as_percent_of_the_mean_size": 47.6, "mean_absolute_difference_in_changes_between_members_as_percent_of_their_mean_size": null}}}, {"quantity": "the mean over sites of the level (+2/0) from the conduction edge once each charge has made the most downhill of its lowest few hops, if any, in eV", "methods_and_checks": ["Plane-wave PAW DFT, in periodic amorphous cells of about 72 metal atoms that a learned potential quenched and r²SCAN relaxed. r²SCAN found the structures, and the hybrids are single points there. DD-PBE0 has 1/ε∞ of exact exchange, and HISS is a double range-separated hybrid. \"HSE06, relaxed\" is no single point, but has each structure converged again in HSE06. At each charge DFT relaxed starting structures about the site, and for a full shell that stayed there a learned potential proposed more. The lowest form at the site was taken, which needn't be the lowest in the cell. Where hops were searched, it then settled, step by step, into any lower minimum that it reaches with its electrons kept, either over less than 0.2 eV or, if that minimum is no hop away, by a way no higher than its lowest hop. Values are for the settled form unless they say otherwise. At charge 0 only forms with both H on metals were searched, and others may lie lower. At +2, which was searched less widely, the pair is H₂, or one H on metal with a hydroxyl near it. A formation energy has the Fermi level at the conduction edge, counts O from ½O₂ and H from ½H₂ at rest, and has Kumagai and Oba's correction for a charge's images. A level (q/q′) is the Fermi level at which those charges tie. Levels are counted from the same method's conduction edge in the perfect cell, with its atoms at rest, so a negative one is in the gap and a positive one in the band. A site that has no such form, as one that traps nothing, has no value. Two sites of a cell that give the same values, as where they lead to one form, count once. The methods share their sites, so they can agree on a difference that is only the sites' scatter, and the margin is only about one standard error of a difference. From each method's conduction edge, 29 levels lay on average 0.57 eV higher in r²SCAN than in the RPA with G₀W₀'s edge, and 0.40 higher in HSE06 (19 and 14% of G₀W₀'s gap). DD-PBE0's and HISS's differed from the RPA's by 2 and 5% of it (root mean squares), though their gaps are 17% wider. In a larger sample r²SCAN's offset from the RPA was about 60% greater in Ga₂O₃ than in In-rich films, and HSE06's 35% (from seven and eight levels), so both probably understate a fall in levels with Ga. Shallow forms may ionise in a larger cell, and are commonest in films with little Ga. We found no measured thermodynamic level or formation energy of this defect in an amorphous film, so those and their trends with composition are unchecked. HSE06's gap of amorphous InGaZnO₄ is 21% under measured ones, and DD-PBE0's and HISS's are 8 to 9% over."], "members": [{"member": "In:Ga:Zn = 1:3:2, cooled at 10 K/ps", "note": "Over 7 of 8 sites, with a standard error of about 0.13.", "r²SCAN": 0.4, "HSE06": 0.19, "DD-PBE0": -0.28, "HISS": -0.16, "HSE06, relaxed": 0.16}, {"member": "In:Ga:Zn = 1:3:6, cooled at 10 K/ps", "note": "Over 7 of 8 sites, with a standard error of about 0.05.", "r²SCAN": 0.4, "HSE06": 0.17, "DD-PBE0": -0.28, "HISS": -0.2, "HSE06, relaxed": 0.15}], "agreement": {"margin": 0.18, "all methods": {"on_each_member's_sign": {"agree": 0, "disagree": 2}, "on_each_pair's_order": {"agree": 0, "disagree": 0, "too_close_to_tell": 1}}, "HSE06 against r²SCAN": {"on_each_member's_sign": {"agree": 1, "disagree": 0, "too_close_to_tell": 1}, "on_each_pair's_order": {"agree": 0, "disagree": 0, "too_close_to_tell": 1}, "mean_difference": -0.22, "mean_absolute_difference_as_percent_of_the_mean_size": 55.0, "mean_absolute_difference_in_changes_between_members_as_percent_of_their_mean_size": null}, "DD-PBE0 against r²SCAN": {"on_each_member's_sign": {"agree": 0, "disagree": 2}, "on_each_pair's_order": {"agree": 0, "disagree": 0, "too_close_to_tell": 1}, "mean_difference": -0.68, "mean_absolute_difference_as_percent_of_the_mean_size": 170.0, "mean_absolute_difference_in_changes_between_members_as_percent_of_their_mean_size": null}, "HISS against r²SCAN": {"on_each_member's_sign": {"agree": 0, "disagree": 1, "too_close_to_tell": 1}, "on_each_pair's_order": {"agree": 0, "disagree": 0, "too_close_to_tell": 1}, "mean_difference": -0.58, "mean_absolute_difference_as_percent_of_the_mean_size": 145.0, "mean_absolute_difference_in_changes_between_members_as_percent_of_their_mean_size": null}, "HSE06, relaxed against r²SCAN": {"on_each_member's_sign": {"agree": 0, "disagree": 0, "too_close_to_tell": 2}, "on_each_pair's_order": {"agree": 0, "disagree": 0, "too_close_to_tell": 1}, "mean_difference": -0.245, "mean_absolute_difference_as_percent_of_the_mean_size": 61.2, "mean_absolute_difference_in_changes_between_members_as_percent_of_their_mean_size": null}}}, {"quantity": "the mean over sites of the formation energy at charge +2, in eV", "methods_and_checks": ["Plane-wave PAW DFT, in periodic amorphous cells of about 72 metal atoms that a learned potential quenched and r²SCAN relaxed. r²SCAN found the structures, and the hybrids are single points there. DD-PBE0 has 1/ε∞ of exact exchange, and HISS is a double range-separated hybrid. \"HSE06, relaxed\" is no single point, but has each structure converged again in HSE06. At each charge DFT relaxed starting structures about the site, and for a full shell that stayed there a learned potential proposed more. The lowest form at the site was taken, which needn't be the lowest in the cell. Where hops were searched, it then settled, step by step, into any lower minimum that it reaches with its electrons kept, either over less than 0.2 eV or, if that minimum is no hop away, by a way no higher than its lowest hop. Values are for the settled form unless they say otherwise. At charge 0 only forms with both H on metals were searched, and others may lie lower. At +2, which was searched less widely, the pair is H₂, or one H on metal with a hydroxyl near it. A formation energy has the Fermi level at the conduction edge, counts O from ½O₂ and H from ½H₂ at rest, and has Kumagai and Oba's correction for a charge's images. A level (q/q′) is the Fermi level at which those charges tie. Levels are counted from the same method's conduction edge in the perfect cell, with its atoms at rest, so a negative one is in the gap and a positive one in the band. A site that has no such form, as one that traps nothing, has no value. Two sites of a cell that give the same values, as where they lead to one form, count once. The methods share their sites, so they can agree on a difference that is only the sites' scatter, and the margin is only about one standard error of a difference. From each method's conduction edge, 29 levels lay on average 0.57 eV higher in r²SCAN than in the RPA with G₀W₀'s edge, and 0.40 higher in HSE06 (19 and 14% of G₀W₀'s gap). DD-PBE0's and HISS's differed from the RPA's by 2 and 5% of it (root mean squares), though their gaps are 17% wider. In a larger sample r²SCAN's offset from the RPA was about 60% greater in Ga₂O₃ than in In-rich films, and HSE06's 35% (from seven and eight levels), so both probably understate a fall in levels with Ga. Shallow forms may ionise in a larger cell, and are commonest in films with little Ga. We found no measured thermodynamic level or formation energy of this defect in an amorphous film, so those and their trends with composition are unchecked. HSE06's gap of amorphous InGaZnO₄ is 21% under measured ones, and DD-PBE0's and HISS's are 8 to 9% over."], "members": [{"member": "In:Ga:Zn = 1:3:2, cooled at 10 K/ps", "note": "Over 8 of 8 sites, with a standard error of about 0.18.", "r²SCAN": 3.12, "HSE06": 3.45, "DD-PBE0": 4.44, "HISS": 4.42, "HSE06, relaxed": 3.52}, {"member": "In:Ga:Zn = 1:3:6, cooled at 10 K/ps", "note": "Over 7 of 8 sites, with a standard error of about 0.07.", "r²SCAN": 2.87, "HSE06": 3.2, "DD-PBE0": 4.11, "HISS": 4.12, "HSE06, relaxed": 3.23}], "agreement": {"margin": 0.25, "all methods": {"on_each_member's_sign": {"agree": 2, "disagree": 0}, "on_each_pair's_order": {"agree": 0, "disagree": 0, "too_close_to_tell": 1}}, "HSE06 against r²SCAN": {"on_each_member's_sign": {"agree": 2, "disagree": 0}, "on_each_pair's_order": {"agree": 0, "disagree": 0, "too_close_to_tell": 1}, "mean_difference": 0.33, "mean_absolute_difference_as_percent_of_the_mean_size": 11.0, "mean_absolute_difference_in_changes_between_members_as_percent_of_their_mean_size": null}, "DD-PBE0 against r²SCAN": {"on_each_member's_sign": {"agree": 2, "disagree": 0}, "on_each_pair's_order": {"agree": 0, "disagree": 0, "too_close_to_tell": 1}, "mean_difference": 1.28, "mean_absolute_difference_as_percent_of_the_mean_size": 42.7, "mean_absolute_difference_in_changes_between_members_as_percent_of_their_mean_size": null}, "HISS against r²SCAN": {"on_each_member's_sign": {"agree": 2, "disagree": 0}, "on_each_pair's_order": {"agree": 0, "disagree": 0, "too_close_to_tell": 1}, "mean_difference": 1.27, "mean_absolute_difference_as_percent_of_the_mean_size": 42.6, "mean_absolute_difference_in_changes_between_members_as_percent_of_their_mean_size": null}, "HSE06, relaxed against r²SCAN": {"on_each_member's_sign": {"agree": 2, "disagree": 0}, "on_each_pair's_order": {"agree": 0, "disagree": 0, "too_close_to_tell": 1}, "mean_difference": 0.38, "mean_absolute_difference_as_percent_of_the_mean_size": 12.7, "mean_absolute_difference_in_changes_between_members_as_percent_of_their_mean_size": null}}}, {"quantity": "the mean over sites of the formation energy at charge 0, in eV", "methods_and_checks": ["Plane-wave PAW DFT, in periodic amorphous cells of about 72 metal atoms that a learned potential quenched and r²SCAN relaxed. r²SCAN found the structures, and the hybrids are single points there. DD-PBE0 has 1/ε∞ of exact exchange, and HISS is a double range-separated hybrid. \"HSE06, relaxed\" is no single point, but has each structure converged again in HSE06. At each charge DFT relaxed starting structures about the site, and for a full shell that stayed there a learned potential proposed more. The lowest form at the site was taken, which needn't be the lowest in the cell. Where hops were searched, it then settled, step by step, into any lower minimum that it reaches with its electrons kept, either over less than 0.2 eV or, if that minimum is no hop away, by a way no higher than its lowest hop. Values are for the settled form unless they say otherwise. At charge 0 only forms with both H on metals were searched, and others may lie lower. At +2, which was searched less widely, the pair is H₂, or one H on metal with a hydroxyl near it. A formation energy has the Fermi level at the conduction edge, counts O from ½O₂ and H from ½H₂ at rest, and has Kumagai and Oba's correction for a charge's images. A level (q/q′) is the Fermi level at which those charges tie. Levels are counted from the same method's conduction edge in the perfect cell, with its atoms at rest, so a negative one is in the gap and a positive one in the band. A site that has no such form, as one that traps nothing, has no value. Two sites of a cell that give the same values, as where they lead to one form, count once. The methods share their sites, so they can agree on a difference that is only the sites' scatter, and the margin is only about one standard error of a difference. From each method's conduction edge, 29 levels lay on average 0.57 eV higher in r²SCAN than in the RPA with G₀W₀'s edge, and 0.40 higher in HSE06 (19 and 14% of G₀W₀'s gap). DD-PBE0's and HISS's differed from the RPA's by 2 and 5% of it (root mean squares), though their gaps are 17% wider. In a larger sample r²SCAN's offset from the RPA was about 60% greater in Ga₂O₃ than in In-rich films, and HSE06's 35% (from seven and eight levels), so both probably understate a fall in levels with Ga. Shallow forms may ionise in a larger cell, and are commonest in films with little Ga. We found no measured thermodynamic level or formation energy of this defect in an amorphous film, so those and their trends with composition are unchecked. HSE06's gap of amorphous InGaZnO₄ is 21% under measured ones, and DD-PBE0's and HISS's are 8 to 9% over."], "members": [{"member": "In:Ga:Zn = 1:3:2, cooled at 10 K/ps", "note": "Over 7 of 8 sites, with a standard error of about 0.11.", "r²SCAN": 4.17, "HSE06": 4.08, "DD-PBE0": 4.1, "HISS": 4.3, "HSE06, relaxed": 4.07}, {"member": "In:Ga:Zn = 1:3:6, cooled at 10 K/ps", "note": "Over 8 of 8 sites, with a standard error of about 0.14.", "r²SCAN": 3.81, "HSE06": 3.69, "DD-PBE0": 3.7, "HISS": 3.84, "HSE06, relaxed": 3.69}], "agreement": {"margin": 0.19, "all methods": {"on_each_member's_sign": {"agree": 2, "disagree": 0}, "on_each_pair's_order": {"agree": 1, "disagree": 0}}, "HSE06 against r²SCAN": {"on_each_member's_sign": {"agree": 2, "disagree": 0}, "on_each_pair's_order": {"agree": 1, "disagree": 0}, "mean_difference": -0.105, "mean_absolute_difference_as_percent_of_the_mean_size": 2.6, "mean_absolute_difference_in_changes_between_members_as_percent_of_their_mean_size": 8.3}, "DD-PBE0 against r²SCAN": {"on_each_member's_sign": {"agree": 2, "disagree": 0}, "on_each_pair's_order": {"agree": 1, "disagree": 0}, "mean_difference": -0.09, "mean_absolute_difference_as_percent_of_the_mean_size": 2.3, "mean_absolute_difference_in_changes_between_members_as_percent_of_their_mean_size": 11.1}, "HISS against r²SCAN": {"on_each_member's_sign": {"agree": 2, "disagree": 0}, "on_each_pair's_order": {"agree": 1, "disagree": 0}, "mean_difference": 0.08, "mean_absolute_difference_as_percent_of_the_mean_size": 2.0, "mean_absolute_difference_in_changes_between_members_as_percent_of_their_mean_size": 27.8}, "HSE06, relaxed against r²SCAN": {"on_each_member's_sign": {"agree": 2, "disagree": 0}, "on_each_pair's_order": {"agree": 1, "disagree": 0}, "mean_difference": -0.11, "mean_absolute_difference_as_percent_of_the_mean_size": 2.8, "mean_absolute_difference_in_changes_between_members_as_percent_of_their_mean_size": 5.6}}}, {"quantity": "the mean over sites of the energy of filling the same site's vacancy from H₂, from charge 0 to 0, for each H and with electrons at the conduction edge, in eV", "methods_and_checks": ["Plane-wave PAW DFT, in periodic amorphous cells of about 72 metal atoms that a learned potential quenched and r²SCAN relaxed. r²SCAN found the structures, and the hybrids are single points there. DD-PBE0 has 1/ε∞ of exact exchange, and HISS is a double range-separated hybrid. \"HSE06, relaxed\" is no single point, but has each structure converged again in HSE06. At each charge DFT relaxed starting structures about the site, and for a full shell that stayed there a learned potential proposed more. The lowest form at the site was taken, which needn't be the lowest in the cell. Where hops were searched, it then settled, step by step, into any lower minimum that it reaches with its electrons kept, either over less than 0.2 eV or, if that minimum is no hop away, by a way no higher than its lowest hop. Values are for the settled form unless they say otherwise. At charge 0 only forms with both H on metals were searched, and others may lie lower. At +2, which was searched less widely, the pair is H₂, or one H on metal with a hydroxyl near it. A formation energy has the Fermi level at the conduction edge, counts O from ½O₂ and H from ½H₂ at rest, and has Kumagai and Oba's correction for a charge's images. A level (q/q′) is the Fermi level at which those charges tie. Levels are counted from the same method's conduction edge in the perfect cell, with its atoms at rest, so a negative one is in the gap and a positive one in the band. A site that has no such form, as one that traps nothing, has no value. Two sites of a cell that give the same values, as where they lead to one form, count once. The methods share their sites, so they can agree on a difference that is only the sites' scatter, and the margin is only about one standard error of a difference. From each method's conduction edge, 29 levels lay on average 0.57 eV higher in r²SCAN than in the RPA with G₀W₀'s edge, and 0.40 higher in HSE06 (19 and 14% of G₀W₀'s gap). DD-PBE0's and HISS's differed from the RPA's by 2 and 5% of it (root mean squares), though their gaps are 17% wider. In a larger sample r²SCAN's offset from the RPA was about 60% greater in Ga₂O₃ than in In-rich films, and HSE06's 35% (from seven and eight levels), so both probably understate a fall in levels with Ga. Shallow forms may ionise in a larger cell, and are commonest in films with little Ga. We found no measured thermodynamic level or formation energy of this defect in an amorphous film, so those and their trends with composition are unchecked. HSE06's gap of amorphous InGaZnO₄ is 21% under measured ones, and DD-PBE0's and HISS's are 8 to 9% over."], "members": [{"member": "In:Ga:Zn = 1:3:2, cooled at 10 K/ps", "note": "Over 7 of 8 sites, with a standard error of about 0.03.", "r²SCAN": 0.24, "HSE06": 0.28, "DD-PBE0": 0.24, "HISS": 0.18, "HSE06, relaxed": 0.27}, {"member": "In:Ga:Zn = 1:3:6, cooled at 10 K/ps", "note": "Over 7 of 8 sites, with a standard error of about 0.09.", "r²SCAN": 0.03, "HSE06": 0.06, "DD-PBE0": 0.02, "HISS": -0.09, "HSE06, relaxed": 0.06}], "agreement": {"margin": 0.13, "all methods": {"on_each_member's_sign": {"agree": 1, "disagree": 0, "too_close_to_tell": 1}, "on_each_pair's_order": {"agree": 1, "disagree": 0}}, "HSE06 against r²SCAN": {"on_each_member's_sign": {"agree": 1, "disagree": 0, "too_close_to_tell": 1}, "on_each_pair's_order": {"agree": 1, "disagree": 0}, "mean_difference": 0.035, "mean_absolute_difference_as_percent_of_the_mean_size": 25.9, "mean_absolute_difference_in_changes_between_members_as_percent_of_their_mean_size": 4.8}, "DD-PBE0 against r²SCAN": {"on_each_member's_sign": {"agree": 1, "disagree": 0, "too_close_to_tell": 1}, "on_each_pair's_order": {"agree": 1, "disagree": 0}, "mean_difference": -0.005, "mean_absolute_difference_as_percent_of_the_mean_size": 3.7, "mean_absolute_difference_in_changes_between_members_as_percent_of_their_mean_size": 4.8}, "HISS against r²SCAN": {"on_each_member's_sign": {"agree": 1, "disagree": 0, "too_close_to_tell": 1}, "on_each_pair's_order": {"agree": 1, "disagree": 0}, "mean_difference": -0.09, "mean_absolute_difference_as_percent_of_the_mean_size": 66.7, "mean_absolute_difference_in_changes_between_members_as_percent_of_their_mean_size": 28.6}, "HSE06, relaxed against r²SCAN": {"on_each_member's_sign": {"agree": 1, "disagree": 0, "too_close_to_tell": 1}, "on_each_pair's_order": {"agree": 1, "disagree": 0}, "mean_difference": 0.03, "mean_absolute_difference_as_percent_of_the_mean_size": 22.2, "mean_absolute_difference_in_changes_between_members_as_percent_of_their_mean_size": 0.0}}}, {"quantity": "the mean over sites of the energy of filling the same site's vacancy from H₂, from charge +2 to 0, for each H and with electrons at the conduction edge, in eV", "methods_and_checks": ["Plane-wave PAW DFT, in periodic amorphous cells of about 72 metal atoms that a learned potential quenched and r²SCAN relaxed. r²SCAN found the structures, and the hybrids are single points there. DD-PBE0 has 1/ε∞ of exact exchange, and HISS is a double range-separated hybrid. \"HSE06, relaxed\" is no single point, but has each structure converged again in HSE06. At each charge DFT relaxed starting structures about the site, and for a full shell that stayed there a learned potential proposed more. The lowest form at the site was taken, which needn't be the lowest in the cell. Where hops were searched, it then settled, step by step, into any lower minimum that it reaches with its electrons kept, either over less than 0.2 eV or, if that minimum is no hop away, by a way no higher than its lowest hop. Values are for the settled form unless they say otherwise. At charge 0 only forms with both H on metals were searched, and others may lie lower. At +2, which was searched less widely, the pair is H₂, or one H on metal with a hydroxyl near it. A formation energy has the Fermi level at the conduction edge, counts O from ½O₂ and H from ½H₂ at rest, and has Kumagai and Oba's correction for a charge's images. A level (q/q′) is the Fermi level at which those charges tie. Levels are counted from the same method's conduction edge in the perfect cell, with its atoms at rest, so a negative one is in the gap and a positive one in the band. A site that has no such form, as one that traps nothing, has no value. Two sites of a cell that give the same values, as where they lead to one form, count once. The methods share their sites, so they can agree on a difference that is only the sites' scatter, and the margin is only about one standard error of a difference. From each method's conduction edge, 29 levels lay on average 0.57 eV higher in r²SCAN than in the RPA with G₀W₀'s edge, and 0.40 higher in HSE06 (19 and 14% of G₀W₀'s gap). DD-PBE0's and HISS's differed from the RPA's by 2 and 5% of it (root mean squares), though their gaps are 17% wider. In a larger sample r²SCAN's offset from the RPA was about 60% greater in Ga₂O₃ than in In-rich films, and HSE06's 35% (from seven and eight levels), so both probably understate a fall in levels with Ga. Shallow forms may ionise in a larger cell, and are commonest in films with little Ga. We found no measured thermodynamic level or formation energy of this defect in an amorphous film, so those and their trends with composition are unchecked. HSE06's gap of amorphous InGaZnO₄ is 21% under measured ones, and DD-PBE0's and HISS's are 8 to 9% over."], "members": [{"member": "In:Ga:Zn = 1:3:2, cooled at 10 K/ps", "note": "Over 7 of 8 sites, with a standard error of about 0.12.", "r²SCAN": 0.2, "HSE06": -0.03, "DD-PBE0": -0.53, "HISS": -0.48, "HSE06, relaxed": -0.07}, {"member": "In:Ga:Zn = 1:3:6, cooled at 10 K/ps", "note": "Over 7 of 8 sites, with a standard error of about 0.11.", "r²SCAN": 0.04, "HSE06": -0.18, "DD-PBE0": -0.65, "HISS": -0.59, "HSE06, relaxed": -0.2}], "agreement": {"margin": 0.16, "all methods": {"on_each_member's_sign": {"agree": 0, "disagree": 1, "too_close_to_tell": 1}, "on_each_pair's_order": {"agree": 0, "disagree": 0, "too_close_to_tell": 1}}, "HSE06 against r²SCAN": {"on_each_member's_sign": {"agree": 0, "disagree": 0, "too_close_to_tell": 2}, "on_each_pair's_order": {"agree": 0, "disagree": 0, "too_close_to_tell": 1}, "mean_difference": -0.225, "mean_absolute_difference_as_percent_of_the_mean_size": null, "mean_absolute_difference_in_changes_between_members_as_percent_of_their_mean_size": null}, "DD-PBE0 against r²SCAN": {"on_each_member's_sign": {"agree": 0, "disagree": 1, "too_close_to_tell": 1}, "on_each_pair's_order": {"agree": 0, "disagree": 0, "too_close_to_tell": 1}, "mean_difference": -0.71, "mean_absolute_difference_as_percent_of_the_mean_size": null, "mean_absolute_difference_in_changes_between_members_as_percent_of_their_mean_size": null}, "HISS against r²SCAN": {"on_each_member's_sign": {"agree": 0, "disagree": 1, "too_close_to_tell": 1}, "on_each_pair's_order": {"agree": 0, "disagree": 0, "too_close_to_tell": 1}, "mean_difference": -0.655, "mean_absolute_difference_as_percent_of_the_mean_size": null, "mean_absolute_difference_in_changes_between_members_as_percent_of_their_mean_size": null}, "HSE06, relaxed against r²SCAN": {"on_each_member's_sign": {"agree": 0, "disagree": 0, "too_close_to_tell": 2}, "on_each_pair's_order": {"agree": 0, "disagree": 0, "too_close_to_tell": 1}, "mean_difference": -0.255, "mean_absolute_difference_as_percent_of_the_mean_size": null, "mean_absolute_difference_in_changes_between_members_as_percent_of_their_mean_size": null}}}, {"quantity": "the mean over sites of the barrier of the lowest hop found at charge 0 (H moves among the metals), in eV", "methods_and_checks": ["Plane-wave PAW DFT, in periodic amorphous cells of about 72 metal atoms that a learned potential quenched and r²SCAN relaxed. r²SCAN found the structures, and the hybrids are single points there. DD-PBE0 has 1/ε∞ of exact exchange, and HISS is a double range-separated hybrid. \"HSE06, relaxed\" is no single point, but has each structure converged again in HSE06. At each charge DFT relaxed starting structures about the site, and for a full shell that stayed there a learned potential proposed more. The lowest form at the site was taken, which needn't be the lowest in the cell. Where hops were searched, it then settled, step by step, into any lower minimum that it reaches with its electrons kept, either over less than 0.2 eV or, if that minimum is no hop away, by a way no higher than its lowest hop. Values are for the settled form unless they say otherwise. At charge 0 only forms with both H on metals were searched, and others may lie lower. At +2, which was searched less widely, the pair is H₂, or one H on metal with a hydroxyl near it. A hop moves an O or H by over 1.5 Å to another site, or changes what an H is bonded to. It keeps any trapped electrons at every minimum and saddle on its way, and in r²SCAN has a barrier back of at least 0.15 eV. Its barrier is r²SCAN's highest saddle over the start, with no zero-point energy or correction for images. Where it has several, those within 0.1 eV of that one were tested too, and some lower ones, as where its prefactor is large. Its rate adds the waiting time over any of them that lengthens the wait by a quarter or more in some method. An untested one may still be the slowest. A rate is along that one way, and counts no time in any minimum but the start. A hop's end may fall further. A single hop may be undone, so these aren't the activation energies of diffusion. A hop is a site's lowest of its sort in r²SCAN, even where the defect would sooner ionise. A site has no value where none of that sort was converged, and may have none where its search suggests a lower one, so those that have one needn't be typical. Nor has it one in a method in which the hop is shallow, with a filled level at its start or a counted saddle over the conduction edge or within 0.3 eV of it. Two sites of a cell that give the same values, as where they lead to one form, count once. The methods share their sites, so they can agree on a difference that is only the sites' scatter, and the margin is only about one standard error of a difference. Against the RPA at the same structures, 36 barriers of defects with H were on average 12% lower in r²SCAN, and 7 to 8% in HSE06 and DD-PBE0, while HISS's scattered by 12%. For 24 of bare vacancies, the root mean square difference was 5% in HSE06 and DD-PBE0, 10% in r²SCAN and 14% in HISS. Converged again in cells eight times as large, in r²SCAN at the lower cutoff, 61 barriers moved by 0.10 eV (root mean square; 12% of their mean), and most where the defect rearranges the film widely. Nine more had saddles whose filled level lay over r²SCAN's conduction edge or within 0.3 eV of it, and at least four of those ionised. Even with their electrons kept at the defect, the nine fell by 25% on average (17% in HSE06 at those structures), and two by over 75%. We found no measured barrier or rate that is known to be this defect's, so these values are unchecked. Models of films' anneals and transistors' drift that were built on like calculations have missed their tests against measurements."], "members": [{"member": "In:Ga:Zn = 1:3:2, cooled at 10 K/ps", "note": "Over 7 of 8 sites, with a standard error of about 0.13.", "r²SCAN": 0.63, "HSE06": 0.69, "DD-PBE0": 0.72, "HISS": 0.82}, {"member": "In:Ga:Zn = 1:3:6, cooled at 10 K/ps", "note": "Over 8 of 8 sites, with a standard error of about 0.11.", "r²SCAN": 0.75, "HSE06": 0.8, "DD-PBE0": 0.82, "HISS": 0.88, "HSE06, relaxed": 0.8}], "agreement": {"margin": 0.18, "all methods": {"on_each_member's_sign": {"agree": 2, "disagree": 0}, "on_each_pair's_order": {"agree": 0, "disagree": 0, "too_close_to_tell": 1}}, "HSE06 against r²SCAN": {"on_each_member's_sign": {"agree": 2, "disagree": 0}, "on_each_pair's_order": {"agree": 0, "disagree": 0, "too_close_to_tell": 1}, "mean_difference": 0.055, "mean_absolute_difference_as_percent_of_the_mean_size": 8.0, "mean_absolute_difference_in_changes_between_members_as_percent_of_their_mean_size": null}, "DD-PBE0 against r²SCAN": {"on_each_member's_sign": {"agree": 2, "disagree": 0}, "on_each_pair's_order": {"agree": 0, "disagree": 0, "too_close_to_tell": 1}, "mean_difference": 0.08, "mean_absolute_difference_as_percent_of_the_mean_size": 11.6, "mean_absolute_difference_in_changes_between_members_as_percent_of_their_mean_size": null}, "HISS against r²SCAN": {"on_each_member's_sign": {"agree": 2, "disagree": 0}, "on_each_pair's_order": {"agree": 0, "disagree": 0, "too_close_to_tell": 1}, "mean_difference": 0.16, "mean_absolute_difference_as_percent_of_the_mean_size": 23.2, "mean_absolute_difference_in_changes_between_members_as_percent_of_their_mean_size": null}}}, {"quantity": "the mean over sites of log10 of the rate per second of the lowest hop found at charge 0 (H moves among the metals), at 400 °C", "methods_and_checks": ["Plane-wave PAW DFT, in periodic amorphous cells of about 72 metal atoms that a learned potential quenched and r²SCAN relaxed. r²SCAN found the structures, and the hybrids are single points there. DD-PBE0 has 1/ε∞ of exact exchange, and HISS is a double range-separated hybrid. \"HSE06, relaxed\" is no single point, but has each structure converged again in HSE06. At each charge DFT relaxed starting structures about the site, and for a full shell that stayed there a learned potential proposed more. The lowest form at the site was taken, which needn't be the lowest in the cell. Where hops were searched, it then settled, step by step, into any lower minimum that it reaches with its electrons kept, either over less than 0.2 eV or, if that minimum is no hop away, by a way no higher than its lowest hop. Values are for the settled form unless they say otherwise. At charge 0 only forms with both H on metals were searched, and others may lie lower. At +2, which was searched less widely, the pair is H₂, or one H on metal with a hydroxyl near it. A hop moves an O or H by over 1.5 Å to another site, or changes what an H is bonded to. It keeps any trapped electrons at every minimum and saddle on its way, and in r²SCAN has a barrier back of at least 0.15 eV. Its barrier is r²SCAN's highest saddle over the start, with no zero-point energy or correction for images. Where it has several, those within 0.1 eV of that one were tested too, and some lower ones, as where its prefactor is large. Its rate adds the waiting time over any of them that lengthens the wait by a quarter or more in some method. An untested one may still be the slowest. A rate is along that one way, and counts no time in any minimum but the start. A hop's end may fall further. A single hop may be undone, so these aren't the activation energies of diffusion. A hop is a site's lowest of its sort in r²SCAN, even where the defect would sooner ionise. A site has no value where none of that sort was converged, and may have none where its search suggests a lower one, so those that have one needn't be typical. Nor has it one in a method in which the hop is shallow, with a filled level at its start or a counted saddle over the conduction edge or within 0.3 eV of it. Rates are from harmonic transition-state theory with quantum modes and no thermal expansion, times Skodje and Truhlar's tunnelling factor for a parabolic barrier. A prefactor is one saddle's rate divided by exp(−barrier/kT), so it includes the zero-point energy, which the barrier leaves out. Every method's rate has r²SCAN's prefactor, in which any other mode within 15 cm⁻¹ of zero counts as 15. Two sites of a cell that give the same values, as where they lead to one form, count once. The methods share their sites, so they can agree on a difference that is only the sites' scatter, and the margin is only about one standard error of a difference. Against the RPA at the same structures, 36 barriers of defects with H were on average 12% lower in r²SCAN, and 7 to 8% in HSE06 and DD-PBE0, while HISS's scattered by 12%. For 24 of bare vacancies, the root mean square difference was 5% in HSE06 and DD-PBE0, 10% in r²SCAN and 14% in HISS. Converged again in cells eight times as large, in r²SCAN at the lower cutoff, 61 barriers moved by 0.10 eV (root mean square; 12% of their mean), and most where the defect rearranges the film widely. Nine more had saddles whose filled level lay over r²SCAN's conduction edge or within 0.3 eV of it, and at least four of those ionised. Even with their electrons kept at the defect, the nine fell by 25% on average (17% in HSE06 at those structures), and two by over 75%. We found no measured barrier or rate that is known to be this defect's, so these values are unchecked. Models of films' anneals and transistors' drift that were built on like calculations have missed their tests against measurements."], "members": [{"member": "In:Ga:Zn = 1:3:2, cooled at 10 K/ps", "note": "Over 7 of 8 sites, with a standard error of about 0.89.", "r²SCAN": 8.8, "HSE06": 8.4, "DD-PBE0": 8.2, "HISS": 7.4}, {"member": "In:Ga:Zn = 1:3:6, cooled at 10 K/ps", "note": "Over 8 of 8 sites, with a standard error of about 0.74.", "r²SCAN": 7.7, "HSE06": 7.4, "DD-PBE0": 7.2, "HISS": 6.8, "HSE06, relaxed": 7.4}], "agreement": {"margin": 1.26, "all methods": {"on_each_member's_sign": {"agree": 2, "disagree": 0}, "on_each_pair's_order": {"agree": 0, "disagree": 0, "too_close_to_tell": 1}}, "HSE06 against r²SCAN": {"on_each_member's_sign": {"agree": 2, "disagree": 0}, "on_each_pair's_order": {"agree": 0, "disagree": 0, "too_close_to_tell": 1}, "mean_difference": -0.35, "mean_absolute_difference_as_percent_of_the_mean_size": 4.2, "mean_absolute_difference_in_changes_between_members_as_percent_of_their_mean_size": null}, "DD-PBE0 against r²SCAN": {"on_each_member's_sign": {"agree": 2, "disagree": 0}, "on_each_pair's_order": {"agree": 0, "disagree": 0, "too_close_to_tell": 1}, "mean_difference": -0.55, "mean_absolute_difference_as_percent_of_the_mean_size": 6.7, "mean_absolute_difference_in_changes_between_members_as_percent_of_their_mean_size": null}, "HISS against r²SCAN": {"on_each_member's_sign": {"agree": 2, "disagree": 0}, "on_each_pair's_order": {"agree": 0, "disagree": 0, "too_close_to_tell": 1}, "mean_difference": -1.15, "mean_absolute_difference_as_percent_of_the_mean_size": 13.9, "mean_absolute_difference_in_changes_between_members_as_percent_of_their_mean_size": null}}}, {"quantity": "the mean over sites of the barrier of the lowest hop found at charge 0 (from two H on metals to H₂), in eV", "methods_and_checks": ["Plane-wave PAW DFT, in periodic amorphous cells of about 72 metal atoms that a learned potential quenched and r²SCAN relaxed. r²SCAN found the structures, and the hybrids are single points there. DD-PBE0 has 1/ε∞ of exact exchange, and HISS is a double range-separated hybrid. \"HSE06, relaxed\" is no single point, but has each structure converged again in HSE06. At each charge DFT relaxed starting structures about the site, and for a full shell that stayed there a learned potential proposed more. The lowest form at the site was taken, which needn't be the lowest in the cell. Where hops were searched, it then settled, step by step, into any lower minimum that it reaches with its electrons kept, either over less than 0.2 eV or, if that minimum is no hop away, by a way no higher than its lowest hop. Values are for the settled form unless they say otherwise. At charge 0 only forms with both H on metals were searched, and others may lie lower. At +2, which was searched less widely, the pair is H₂, or one H on metal with a hydroxyl near it. A hop moves an O or H by over 1.5 Å to another site, or changes what an H is bonded to. It keeps any trapped electrons at every minimum and saddle on its way, and in r²SCAN has a barrier back of at least 0.15 eV. Its barrier is r²SCAN's highest saddle over the start, with no zero-point energy or correction for images. Where it has several, those within 0.1 eV of that one were tested too, and some lower ones, as where its prefactor is large. Its rate adds the waiting time over any of them that lengthens the wait by a quarter or more in some method. An untested one may still be the slowest. A rate is along that one way, and counts no time in any minimum but the start. A hop's end may fall further. A single hop may be undone, so these aren't the activation energies of diffusion. A hop is a site's lowest of its sort in r²SCAN, even where the defect would sooner ionise. A site has no value where none of that sort was converged, and may have none where its search suggests a lower one, so those that have one needn't be typical. Nor has it one in a method in which the hop is shallow, with a filled level at its start or a counted saddle over the conduction edge or within 0.3 eV of it. Two sites of a cell that give the same values, as where they lead to one form, count once. The methods share their sites, so they can agree on a difference that is only the sites' scatter, and the margin is only about one standard error of a difference. Against the RPA at the same structures, 36 barriers of defects with H were on average 12% lower in r²SCAN, and 7 to 8% in HSE06 and DD-PBE0, while HISS's scattered by 12%. For 24 of bare vacancies, the root mean square difference was 5% in HSE06 and DD-PBE0, 10% in r²SCAN and 14% in HISS. Converged again in cells eight times as large, in r²SCAN at the lower cutoff, 61 barriers moved by 0.10 eV (root mean square; 12% of their mean), and most where the defect rearranges the film widely. Nine more had saddles whose filled level lay over r²SCAN's conduction edge or within 0.3 eV of it, and at least four of those ionised. Even with their electrons kept at the defect, the nine fell by 25% on average (17% in HSE06 at those structures), and two by over 75%. We found no measured barrier or rate that is known to be this defect's, so these values are unchecked. Models of films' anneals and transistors' drift that were built on like calculations have missed their tests against measurements."], "members": [{"member": "In:Ga:Zn = 1:3:2, cooled at 10 K/ps", "note": "Over 6 of 8 sites, with a standard error of about 0.07.", "r²SCAN": 1.32, "HSE06": 1.41, "DD-PBE0": 1.48, "HISS": 1.62, "HSE06, relaxed": 1.41}, {"member": "In:Ga:Zn = 1:3:6, cooled at 10 K/ps", "note": "Over 7 of 8 sites, with a standard error of about 0.14. In r²SCAN the hop is shallow at 2 of them, where a larger cell would probably lower its barrier.", "HSE06": 1.23, "DD-PBE0": 1.29, "HISS": 1.44, "HSE06, relaxed": 1.23}], "agreement": {"margin": 0.2, "all methods": {"on_each_member's_sign": {"agree": 2, "disagree": 0}, "on_each_pair's_order": {"agree": 0, "disagree": 0, "too_close_to_tell": 1}}, "DD-PBE0 against HSE06": {"on_each_member's_sign": {"agree": 2, "disagree": 0}, "on_each_pair's_order": {"agree": 0, "disagree": 0, "too_close_to_tell": 1}, "mean_difference": 0.065, "mean_absolute_difference_as_percent_of_the_mean_size": 4.9, "mean_absolute_difference_in_changes_between_members_as_percent_of_their_mean_size": null}, "HISS against HSE06": {"on_each_member's_sign": {"agree": 2, "disagree": 0}, "on_each_pair's_order": {"agree": 0, "disagree": 0, "too_close_to_tell": 1}, "mean_difference": 0.21, "mean_absolute_difference_as_percent_of_the_mean_size": 15.9, "mean_absolute_difference_in_changes_between_members_as_percent_of_their_mean_size": null}, "HSE06, relaxed against HSE06": {"on_each_member's_sign": {"agree": 2, "disagree": 0}, "on_each_pair's_order": {"agree": 0, "disagree": 0, "too_close_to_tell": 1}, "mean_difference": 0.0, "mean_absolute_difference_as_percent_of_the_mean_size": 0.0, "mean_absolute_difference_in_changes_between_members_as_percent_of_their_mean_size": null}}}, {"quantity": "the mean over sites of log10 of the rate per second of the lowest hop found at charge 0 (from two H on metals to H₂), at 400 °C", "methods_and_checks": ["Plane-wave PAW DFT, in periodic amorphous cells of about 72 metal atoms that a learned potential quenched and r²SCAN relaxed. r²SCAN found the structures, and the hybrids are single points there. DD-PBE0 has 1/ε∞ of exact exchange, and HISS is a double range-separated hybrid. \"HSE06, relaxed\" is no single point, but has each structure converged again in HSE06. At each charge DFT relaxed starting structures about the site, and for a full shell that stayed there a learned potential proposed more. The lowest form at the site was taken, which needn't be the lowest in the cell. Where hops were searched, it then settled, step by step, into any lower minimum that it reaches with its electrons kept, either over less than 0.2 eV or, if that minimum is no hop away, by a way no higher than its lowest hop. Values are for the settled form unless they say otherwise. At charge 0 only forms with both H on metals were searched, and others may lie lower. At +2, which was searched less widely, the pair is H₂, or one H on metal with a hydroxyl near it. A hop moves an O or H by over 1.5 Å to another site, or changes what an H is bonded to. It keeps any trapped electrons at every minimum and saddle on its way, and in r²SCAN has a barrier back of at least 0.15 eV. Its barrier is r²SCAN's highest saddle over the start, with no zero-point energy or correction for images. Where it has several, those within 0.1 eV of that one were tested too, and some lower ones, as where its prefactor is large. Its rate adds the waiting time over any of them that lengthens the wait by a quarter or more in some method. An untested one may still be the slowest. A rate is along that one way, and counts no time in any minimum but the start. A hop's end may fall further. A single hop may be undone, so these aren't the activation energies of diffusion. A hop is a site's lowest of its sort in r²SCAN, even where the defect would sooner ionise. A site has no value where none of that sort was converged, and may have none where its search suggests a lower one, so those that have one needn't be typical. Nor has it one in a method in which the hop is shallow, with a filled level at its start or a counted saddle over the conduction edge or within 0.3 eV of it. Rates are from harmonic transition-state theory with quantum modes and no thermal expansion, times Skodje and Truhlar's tunnelling factor for a parabolic barrier. A prefactor is one saddle's rate divided by exp(−barrier/kT), so it includes the zero-point energy, which the barrier leaves out. Every method's rate has r²SCAN's prefactor, in which any other mode within 15 cm⁻¹ of zero counts as 15. Two sites of a cell that give the same values, as where they lead to one form, count once. The methods share their sites, so they can agree on a difference that is only the sites' scatter, and the margin is only about one standard error of a difference. Against the RPA at the same structures, 36 barriers of defects with H were on average 12% lower in r²SCAN, and 7 to 8% in HSE06 and DD-PBE0, while HISS's scattered by 12%. For 24 of bare vacancies, the root mean square difference was 5% in HSE06 and DD-PBE0, 10% in r²SCAN and 14% in HISS. Converged again in cells eight times as large, in r²SCAN at the lower cutoff, 61 barriers moved by 0.10 eV (root mean square; 12% of their mean), and most where the defect rearranges the film widely. Nine more had saddles whose filled level lay over r²SCAN's conduction edge or within 0.3 eV of it, and at least four of those ionised. Even with their electrons kept at the defect, the nine fell by 25% on average (17% in HSE06 at those structures), and two by over 75%. We found no measured barrier or rate that is known to be this defect's, so these values are unchecked. Models of films' anneals and transistors' drift that were built on like calculations have missed their tests against measurements."], "members": [{"member": "In:Ga:Zn = 1:3:2, cooled at 10 K/ps", "note": "Over 6 of 8 sites, with a standard error of about 0.63.", "r²SCAN": 4.4, "HSE06": 3.7, "DD-PBE0": 3.2, "HISS": 2.1, "HSE06, relaxed": 3.7}, {"member": "In:Ga:Zn = 1:3:6, cooled at 10 K/ps", "note": "Over 7 of 8 sites, with a standard error of about 0.91. In r²SCAN the hop is shallow at 2 of them, where a larger cell would probably lower its barrier.", "HSE06": 4.5, "DD-PBE0": 4.1, "HISS": 2.9, "HSE06, relaxed": 4.5}], "agreement": {"margin": 1.28, "all methods": {"on_each_member's_sign": {"agree": 2, "disagree": 0}, "on_each_pair's_order": {"agree": 0, "disagree": 0, "too_close_to_tell": 1}}, "DD-PBE0 against HSE06": {"on_each_member's_sign": {"agree": 2, "disagree": 0}, "on_each_pair's_order": {"agree": 0, "disagree": 0, "too_close_to_tell": 1}, "mean_difference": -0.45, "mean_absolute_difference_as_percent_of_the_mean_size": 11.0, "mean_absolute_difference_in_changes_between_members_as_percent_of_their_mean_size": null}, "HISS against HSE06": {"on_each_member's_sign": {"agree": 2, "disagree": 0}, "on_each_pair's_order": {"agree": 0, "disagree": 0, "too_close_to_tell": 1}, "mean_difference": -1.6, "mean_absolute_difference_as_percent_of_the_mean_size": 39.0, "mean_absolute_difference_in_changes_between_members_as_percent_of_their_mean_size": null}, "HSE06, relaxed against HSE06": {"on_each_member's_sign": {"agree": 2, "disagree": 0}, "on_each_pair's_order": {"agree": 0, "disagree": 0, "too_close_to_tell": 1}, "mean_difference": 0.0, "mean_absolute_difference_as_percent_of_the_mean_size": 0.0, "mean_absolute_difference_in_changes_between_members_as_percent_of_their_mean_size": null}}}, {"quantity": "the mean over sites of the barrier of the lowest hop found at charge 0 (from two H on metals to one H on metal and a hydroxyl), in eV", "methods_and_checks": ["Plane-wave PAW DFT, in periodic amorphous cells of about 72 metal atoms that a learned potential quenched and r²SCAN relaxed. r²SCAN found the structures, and the hybrids are single points there. DD-PBE0 has 1/ε∞ of exact exchange, and HISS is a double range-separated hybrid. \"HSE06, relaxed\" is no single point, but has each structure converged again in HSE06. At each charge DFT relaxed starting structures about the site, and for a full shell that stayed there a learned potential proposed more. The lowest form at the site was taken, which needn't be the lowest in the cell. Where hops were searched, it then settled, step by step, into any lower minimum that it reaches with its electrons kept, either over less than 0.2 eV or, if that minimum is no hop away, by a way no higher than its lowest hop. Values are for the settled form unless they say otherwise. At charge 0 only forms with both H on metals were searched, and others may lie lower. At +2, which was searched less widely, the pair is H₂, or one H on metal with a hydroxyl near it. A hop moves an O or H by over 1.5 Å to another site, or changes what an H is bonded to. It keeps any trapped electrons at every minimum and saddle on its way, and in r²SCAN has a barrier back of at least 0.15 eV. Its barrier is r²SCAN's highest saddle over the start, with no zero-point energy or correction for images. Where it has several, those within 0.1 eV of that one were tested too, and some lower ones, as where its prefactor is large. Its rate adds the waiting time over any of them that lengthens the wait by a quarter or more in some method. An untested one may still be the slowest. A rate is along that one way, and counts no time in any minimum but the start. A hop's end may fall further. A single hop may be undone, so these aren't the activation energies of diffusion. A hop is a site's lowest of its sort in r²SCAN, even where the defect would sooner ionise. A site has no value where none of that sort was converged, and may have none where its search suggests a lower one, so those that have one needn't be typical. Nor has it one in a method in which the hop is shallow, with a filled level at its start or a counted saddle over the conduction edge or within 0.3 eV of it. Two sites of a cell that give the same values, as where they lead to one form, count once. The methods share their sites, so they can agree on a difference that is only the sites' scatter, and the margin is only about one standard error of a difference. Against the RPA at the same structures, 36 barriers of defects with H were on average 12% lower in r²SCAN, and 7 to 8% in HSE06 and DD-PBE0, while HISS's scattered by 12%. For 24 of bare vacancies, the root mean square difference was 5% in HSE06 and DD-PBE0, 10% in r²SCAN and 14% in HISS. Converged again in cells eight times as large, in r²SCAN at the lower cutoff, 61 barriers moved by 0.10 eV (root mean square; 12% of their mean), and most where the defect rearranges the film widely. Nine more had saddles whose filled level lay over r²SCAN's conduction edge or within 0.3 eV of it, and at least four of those ionised. Even with their electrons kept at the defect, the nine fell by 25% on average (17% in HSE06 at those structures), and two by over 75%. We found no measured barrier or rate that is known to be this defect's, so these values are unchecked. Models of films' anneals and transistors' drift that were built on like calculations have missed their tests against measurements."], "members": [{"member": "In:Ga:Zn = 1:3:2, cooled at 10 K/ps", "note": "Over 5 of 8 sites, with a standard error of about 0.25.", "r²SCAN": 1.41, "HSE06": 1.48, "DD-PBE0": 1.54, "HISS": 1.71, "HSE06, relaxed": 1.48}, {"member": "In:Ga:Zn = 1:3:6, cooled at 10 K/ps", "note": "Over 7 of 8 sites, with a standard error of about 0.16.", "r²SCAN": 1.16, "HSE06": 1.21, "DD-PBE0": 1.26, "HISS": 1.43, "HSE06, relaxed": 1.21}], "agreement": {"margin": 0.35, "all methods": {"on_each_member's_sign": {"agree": 2, "disagree": 0}, "on_each_pair's_order": {"agree": 0, "disagree": 0, "too_close_to_tell": 1}}, "HSE06 against r²SCAN": {"on_each_member's_sign": {"agree": 2, "disagree": 0}, "on_each_pair's_order": {"agree": 0, "disagree": 0, "too_close_to_tell": 1}, "mean_difference": 0.06, "mean_absolute_difference_as_percent_of_the_mean_size": 4.7, "mean_absolute_difference_in_changes_between_members_as_percent_of_their_mean_size": null}, "DD-PBE0 against r²SCAN": {"on_each_member's_sign": {"agree": 2, "disagree": 0}, "on_each_pair's_order": {"agree": 0, "disagree": 0, "too_close_to_tell": 1}, "mean_difference": 0.115, "mean_absolute_difference_as_percent_of_the_mean_size": 8.9, "mean_absolute_difference_in_changes_between_members_as_percent_of_their_mean_size": null}, "HISS against r²SCAN": {"on_each_member's_sign": {"agree": 2, "disagree": 0}, "on_each_pair's_order": {"agree": 0, "disagree": 0, "too_close_to_tell": 1}, "mean_difference": 0.285, "mean_absolute_difference_as_percent_of_the_mean_size": 22.2, "mean_absolute_difference_in_changes_between_members_as_percent_of_their_mean_size": null}, "HSE06, relaxed against r²SCAN": {"on_each_member's_sign": {"agree": 2, "disagree": 0}, "on_each_pair's_order": {"agree": 0, "disagree": 0, "too_close_to_tell": 1}, "mean_difference": 0.06, "mean_absolute_difference_as_percent_of_the_mean_size": 4.7, "mean_absolute_difference_in_changes_between_members_as_percent_of_their_mean_size": null}}}, {"quantity": "the mean over sites of log10 of the rate per second of the lowest hop found at charge 0 (from two H on metals to one H on metal and a hydroxyl), at 400 °C", "methods_and_checks": ["Plane-wave PAW DFT, in periodic amorphous cells of about 72 metal atoms that a learned potential quenched and r²SCAN relaxed. r²SCAN found the structures, and the hybrids are single points there. DD-PBE0 has 1/ε∞ of exact exchange, and HISS is a double range-separated hybrid. \"HSE06, relaxed\" is no single point, but has each structure converged again in HSE06. At each charge DFT relaxed starting structures about the site, and for a full shell that stayed there a learned potential proposed more. The lowest form at the site was taken, which needn't be the lowest in the cell. Where hops were searched, it then settled, step by step, into any lower minimum that it reaches with its electrons kept, either over less than 0.2 eV or, if that minimum is no hop away, by a way no higher than its lowest hop. Values are for the settled form unless they say otherwise. At charge 0 only forms with both H on metals were searched, and others may lie lower. At +2, which was searched less widely, the pair is H₂, or one H on metal with a hydroxyl near it. A hop moves an O or H by over 1.5 Å to another site, or changes what an H is bonded to. It keeps any trapped electrons at every minimum and saddle on its way, and in r²SCAN has a barrier back of at least 0.15 eV. Its barrier is r²SCAN's highest saddle over the start, with no zero-point energy or correction for images. Where it has several, those within 0.1 eV of that one were tested too, and some lower ones, as where its prefactor is large. Its rate adds the waiting time over any of them that lengthens the wait by a quarter or more in some method. An untested one may still be the slowest. A rate is along that one way, and counts no time in any minimum but the start. A hop's end may fall further. A single hop may be undone, so these aren't the activation energies of diffusion. A hop is a site's lowest of its sort in r²SCAN, even where the defect would sooner ionise. A site has no value where none of that sort was converged, and may have none where its search suggests a lower one, so those that have one needn't be typical. Nor has it one in a method in which the hop is shallow, with a filled level at its start or a counted saddle over the conduction edge or within 0.3 eV of it. Rates are from harmonic transition-state theory with quantum modes and no thermal expansion, times Skodje and Truhlar's tunnelling factor for a parabolic barrier. A prefactor is one saddle's rate divided by exp(−barrier/kT), so it includes the zero-point energy, which the barrier leaves out. Every method's rate has r²SCAN's prefactor, in which any other mode within 15 cm⁻¹ of zero counts as 15. Two sites of a cell that give the same values, as where they lead to one form, count once. The methods share their sites, so they can agree on a difference that is only the sites' scatter, and the margin is only about one standard error of a difference. Against the RPA at the same structures, 36 barriers of defects with H were on average 12% lower in r²SCAN, and 7 to 8% in HSE06 and DD-PBE0, while HISS's scattered by 12%. For 24 of bare vacancies, the root mean square difference was 5% in HSE06 and DD-PBE0, 10% in r²SCAN and 14% in HISS. Converged again in cells eight times as large, in r²SCAN at the lower cutoff, 61 barriers moved by 0.10 eV (root mean square; 12% of their mean), and most where the defect rearranges the film widely. Nine more had saddles whose filled level lay over r²SCAN's conduction edge or within 0.3 eV of it, and at least four of those ionised. Even with their electrons kept at the defect, the nine fell by 25% on average (17% in HSE06 at those structures), and two by over 75%. We found no measured barrier or rate that is known to be this defect's, so these values are unchecked. Models of films' anneals and transistors' drift that were built on like calculations have missed their tests against measurements."], "members": [{"member": "In:Ga:Zn = 1:3:2, cooled at 10 K/ps", "note": "Over 5 of 8 sites, with a standard error of about 2.01.", "r²SCAN": 4.0, "HSE06": 3.5, "DD-PBE0": 3.0, "HISS": 1.8, "HSE06, relaxed": 3.5}, {"member": "In:Ga:Zn = 1:3:6, cooled at 10 K/ps", "note": "Over 7 of 8 sites, with a standard error of about 1.07.", "r²SCAN": 5.3, "HSE06": 4.9, "DD-PBE0": 4.5, "HISS": 3.3, "HSE06, relaxed": 4.9}], "agreement": {"margin": 2.85, "all methods": {"on_each_member's_sign": {"agree": 1, "disagree": 0, "too_close_to_tell": 1}, "on_each_pair's_order": {"agree": 0, "disagree": 0, "too_close_to_tell": 1}}, "HSE06 against r²SCAN": {"on_each_member's_sign": {"agree": 2, "disagree": 0}, "on_each_pair's_order": {"agree": 0, "disagree": 0, "too_close_to_tell": 1}, "mean_difference": -0.45, "mean_absolute_difference_as_percent_of_the_mean_size": 9.7, "mean_absolute_difference_in_changes_between_members_as_percent_of_their_mean_size": null}, "DD-PBE0 against r²SCAN": {"on_each_member's_sign": {"agree": 2, "disagree": 0}, "on_each_pair's_order": {"agree": 0, "disagree": 0, "too_close_to_tell": 1}, "mean_difference": -0.9, "mean_absolute_difference_as_percent_of_the_mean_size": 19.4, "mean_absolute_difference_in_changes_between_members_as_percent_of_their_mean_size": null}, "HISS against r²SCAN": {"on_each_member's_sign": {"agree": 1, "disagree": 0, "too_close_to_tell": 1}, "on_each_pair's_order": {"agree": 0, "disagree": 0, "too_close_to_tell": 1}, "mean_difference": -2.1, "mean_absolute_difference_as_percent_of_the_mean_size": 45.2, "mean_absolute_difference_in_changes_between_members_as_percent_of_their_mean_size": null}, "HSE06, relaxed against r²SCAN": {"on_each_member's_sign": {"agree": 2, "disagree": 0}, "on_each_pair's_order": {"agree": 0, "disagree": 0, "too_close_to_tell": 1}, "mean_difference": -0.45, "mean_absolute_difference_as_percent_of_the_mean_size": 9.7, "mean_absolute_difference_in_changes_between_members_as_percent_of_their_mean_size": null}}}]}